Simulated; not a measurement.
{"molecule": "W(C2H4)(CO)4", "what": "The cross section and rate for the ionisation of tetracarbonyl(ethylene)tungsten by electrons, with its polarisability, in the gas", "formula": "C6H4O4W", "ligands": {"C2H4": "ethylene", "CO": "carbonyl"}, "about": "Each species is calculated as one molecule in vacuum, in its lowest form found. Molecules are chosen to fill series, and some have never been made.", "series": ["The ions of M(C2H4)(CO)4, in the gas", "The ions of W(CO)4L (L neutral), in the gas"], "method": {"structure": "The lowest form found of the neutral, a singlet, from starts that the learned potential OrbMol-v2 proposed. It was relaxed in ωB97X-D3(BJ), in PySCF.", "cross_section": "The binary-encounter-Bethe (BEB) model of Kim and Rudd (Phys. Rev. A 50, 3954), a formula with no fitted constant, on the binding and kinetic energies of Hartree–Fock orbitals from PySCF 2.15.1. Those are in def2-TZVP. The level with the largest share (99%) of the orbital that ωB97X-D3(BJ)'s ion lacks is moved to ωB97M-V's vertical ionisation energy, as is any that lies above that, and the others keep Hartree–Fock's energies, which are often too deep. The rates depend strongly on those levels, so they're rougher than the peak. It's the total over all the ions that a collision gives, but leaves out excitation followed by autoionisation. Orbitals of like energies are listed together. Atoms beyond Ne have that basis uncontracted, and SBKJC core potentials, after Huo and Kim (Chem. Phys. Lett. 319, 576). Ionisation from those cores is left out.", "on_G₀W₀'s_levels": "The same sum, on ωB97X-D3(BJ)'s orbitals in that basis, with their binding energies from PySCF's G₀W₀ (density-fitted, by analytic continuation), and with no level moved. Each estimates a band of the photoelectron spectrum, without spin–orbit coupling, though beyond about 20 eV a real band often breaks up into satellites. Levels that DFT puts deeper than 40 eV only keep DFT's energies, and are marked so. A level's make-up is Löwdin's, in the free atoms' orbitals.", "dipole_and_polarisability": "ωB97M-V without its VV10 term, in PySCF, with all electrons in x2c-TZVPPall and diffuse functions. The polarisability is the electronic part alone, from the dipole in small static fields."}, "checks_against_measurements": ["On 1 measured peak cross section of a transition metal's compound, BEB on Hartree–Fock's levels is off by 0.30 Å² (2.0%), but that is too few to judge. BEB on G₀W₀'s levels is off by 9.7%.", "The rates, and the cross sections away from the peak, aren't checked.", "On 23 measured first photoelectron bands of transition metals' compounds (mostly closed shells), G₀W₀ is off by a mean of 0.25 eV (2.6%) and at most 0.7 eV, which passes the limit of 5% that was set beforehand. Their deeper levels aren't checked.", "On 16 measured polarisabilities (of hydrides, halides, three metallocenes and OsO4), ωB97M-V is off by a mean of 0.31 Å³ (3.6%), which passes the limit of 6% that was set beforehand, as do its trends. It had no case like this one, so this counts as unchecked."], "vertical_ionisation_energy_eV": {"ωB97M-V": 7.75, "PBE0-D3(BJ)": 7.95, "r²SCAN-D4": 8.02, "B2GP-PLYP-D3(BJ)": 8.02}, "Hartree–Fock_orbitals_[binding_eV,kinetic_eV,electrons]": [[8.1, 38.3, 2, "moved to the ionisation energy"], [8.5, 41.1, 2], [9.1, 37.1, 2], [12.4, 32.6, 2], [14.8, 28.4, 2], [16.0, 53.7, 2], [16.6, 39.2, 2], [16.7, 53.5, 6], [17.1, 50.6, 6], [17.7, 49.7, 6], [17.9, 45.8, 2], [18.3, 25.4, 2], [19.1, 52.2, 2], [21.5, 67.8, 4], [21.8, 69.2, 2], [22.6, 57.9, 2], [22.9, 34.1, 2], [29.1, 38.3, 2], [40.7, 77.2, 8], [53.2, 48.9, 6], [93.1, 36.3, 2], [308.6, 436.1, 12], [561.7, 794.4, 8]], "BEB_cross_section_Å²": {"8 eV": 0.0505, "10 eV": 0.867, "12 eV": 1.91, "15 eV": 3.42, "20 eV": 6.6, "30 eV": 12.8, "50 eV": 18.5, "70 eV": 20.2, "100 eV": 20.2, "200 eV": 16.8, "500 eV": 10.2, "1000 eV": 6.31}, "its_peak": {"eV": 84, "Å²": 20.4}, "BEB_rate_coefficient_for_Maxwellian_electrons_m³_per_s": {"kT = 2 eV": {"value": 9.7e-16, "with_the_methods'_highest_and_lowest_ionisation_energies": [8.9e-16, 9.7e-16]}, "kT = 3 eV": {"value": 5.5e-15, "with_the_methods'_highest_and_lowest_ionisation_energies": [5.2e-15, 5.5e-15]}, "kT = 5 eV": {"value": 2.9e-14, "with_the_methods'_highest_and_lowest_ionisation_energies": [2.8e-14, 2.9e-14]}, "kT = 10 eV": {"value": 1.4e-13, "with_the_methods'_highest_and_lowest_ionisation_energies": [1.3e-13, 1.4e-13]}}, "on_G₀W₀'s_levels": {"G₀W₀_levels_[binding_eV,kinetic_eV,electrons,make-up]": [[7.7, 42.2, 2, "49% W 5d, 25% O 2p"], [8.0, 44.3, 2, "61% W 5d, 24% O 2p"], [8.7, 39.7, 2, "53% W 5d, 28% C 2p"], [11.4, 34.5, 2, "80% C 2p"], [13.6, 28.9, 2, "51% C 2p, 46% H 1s"], [13.9, 54.5, 2, "36% O 2p, 32% C 2s"], [14.5, 54.2, 2, "42% O 2p, 22% C 2p"], [14.6, 45.0, 2, "44% C 2p"], [15.1, 53.3, 8, "63% O 2p, 30% C 2p"], [15.2, 45.5, 2, "40% C 2p, 34% O 2p"], [15.8, 50.7, 6, "58% O 2p, 33% C 2p"], [15.9, 47.9, 2, "47% O 2p, 37% C 2p"], [16.3, 55.8, 2, "46% O 2p, 20% C 2p"], [16.6, 25.8, 2, "64% C 2p, 27% H 1s"], [18.3, 67.1, 4, "46% O 2p, 22% C 2s"], [18.7, 69.8, 2, "54% O 2p, 20% O 2s"], [19.1, 54.7, 2, "30% C 2s, 25% O 2p"], [20.1, 34.5, 2, "35% C 2s, 34% H 1s"], [24.8, 39.0, 2, "62% C 2s, 21% H 1s"], [33.8, 78.1, 4, "57% O 2s"], [34.6, 78.6, 4, "57% O 2s"], [48.1, 49.2, 6, "96% W 5p", "DFT's"], [83.6, 37.0, 2, "93% W 5s", "DFT's"], [282.2, 435.4, 12, "99% C 1s", "DFT's"], [525.0, 793.7, 8, "100% O 1s", "DFT's"]], "BEB_cross_section_Å²": {"8 eV": 0.0507, "10 eV": 1.05, "12 eV": 2.17, "15 eV": 3.93, "20 eV": 8.59, "30 eV": 15.9, "50 eV": 22.1, "70 eV": 23.8, "100 eV": 23.6, "200 eV": 19.3, "500 eV": 11.7, "1000 eV": 7.17}, "its_peak": {"eV": 80, "Å²": 23.9}, "BEB_rate_coefficient_for_Maxwellian_electrons_m³_per_s": {"kT = 2 eV": 1.2e-15, "kT = 3 eV": 6.7e-15, "kT = 5 eV": 3.5e-14, "kT = 10 eV": 1.7e-13}, "agreement": "Its first level, at 7.74 eV, is 1% below ωB97M-V's vertical ionisation energy without its spin–orbit shift. Its peak is 17% above that on Hartree–Fock's levels, and its rate at kT = 3 eV is 21% above theirs."}, "in_ωB97M-V": {"dipole_moment_D": 3.62, "mean_polarisability_Å³": 20.6}, "atoms_in_ωB97X-D3(BJ)_Å": "W 0.000 0.000 0.000; C 1.583 0.547 1.557; C 1.102 1.744 0.986; H 1.245 0.236 2.551; H 2.554 0.142 1.253; H 1.698 2.275 0.236; H 0.388 2.368 1.534; C 0.520 -1.874 0.658; O 0.769 -2.940 0.986; C -1.857 -0.635 0.231; O -2.939 -0.963 0.451; C 0.175 -0.789 -1.805; O 0.364 -1.216 -2.858; C -0.868 1.578 -0.984; O -1.385 2.419 -1.560", "run_times": ["ωB97X-D3(BJ) relaxations of a neutral species, with its vibrations, and its single points in four functionals and with spin–orbit coupling, and its ions at that structure, its Hartree–Fock orbitals and its dipole in small fields, in PySCF (15 atoms): 759 s on 16 vCPUs (AMD EPYC).", "ωB97X-D3(BJ) single points of a neutral and its cation, with the neutral's Hartree–Fock orbitals and G0W0 levels, in PySCF (15 atoms): 122 s on 16 vCPUs (Intel Xeon)."]}